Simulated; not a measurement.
{"formula": "Ag2Ga2TeS3", "space_group": "C2", "property": "point defect", "of": {"defect": "F on S's site", "site": ["S", "4c", 0.2492, 0.7123, 0.7033]}, "method": {"name": "r²SCAN supercell at one k-point, searched from several starting structures in PBEsol, corrected for its size, and set against HSE06's band edges", "program": "VASP 6.6.1, with our DFT code for the band edges and the permittivity, and pydefect 0.10.1 for the correction"}, "notes": ["Charges from +1 to −1 were calculated, in a supercell of 48 atoms whose images lie 10.7 Å apart. There, at one mean-value k-point, away from Γ, VASP relaxed twelve defect structures with PBEsol, and then, with r²SCAN, the best at each charge that the defect held. A relaxation stops, often at its first step in the second functional, once it is predicted to gain under 4 meV more in the first or 8 meV in the second, and that gain is counted. One that runs out of steps may have up to 50 meV left. The size correction (after Kumagai and Oba) uses a static permittivity of 9.7 to 10.4 by axis. Of two sites it is on the one that is lowest at a charge of +1, by 0.21 eV in PBEsol. Its other charges were started only there, and on another site its levels may differ.", "F₂ is taken as no richer than at 1000 K and 1 bar, and all else is at 0 K.", "Only the nearest neighbours are listed, so longer bonds may be left out.", "The remaining notes are on the crystal's structure and ground state.", "r²SCAN puts Cu's and Ag's filled d levels too high, so such a compound's gap is typically 0.6 to 1.1 eV too narrow, and can close."], "caution": "Some of these results are doubtful; see the notes after them.", "structure": {"cell": {"a": 12.124, "b": 5.797, "c": 6.044, "beta": 117.53}, "sites": [["Ag", "4c", 0.143, 0, 0.8735], ["Ga", "4c", 0.1292, 0.4557, 0.3928], ["Te", "2a", 0, 0.703, 0], ["S", "2b", 0, 0.2462, 0.5], ["S", "4c", 0.2492, 0.7123, 0.7033]], "relaxed_in": "r²SCAN", "starting_structure": "a calculated one, made by putting other elements into a structure from the Materials Project or the Crystallography Open Database and relaxing it with the learned potential PET-OMat"}, "values": {"host_band_gap_eV": 1.92, "stable_charges": [1, -1], "transition_levels": [{"charges": "+1/-1", "above_valence_band_eV": 1.52, "below_conduction_band_eV": 0.4}], "formation_energy_with_fermi_level_at_valence_band_top_eV": {"+1": 0.04, "0": 1.74, "-1": 3.07}, "formation_energy_with_fermi_level_in_mid_gap_eV": 0.99, "growth_for_these_energies": {"favours_the_defect": "most", "chemical_potentials_from_elements_at_0_K_eV": {"F": -3.68, "S": -0.98}, "in_equilibrium_with": ["the phases into which the crystal would decompose, in its place", "elemental Ag", "solid AgGaS₂ from the Materials Project", "solid GaF₃ from the Materials Project", "solid GaS from the Materials Project"]}, "capture_of_a_carrier": {"charge_before": -1, "captures": "hole", "zero_phonon_line_eV": 1.34, "relaxation_energy_eV": 0.44, "mean_phonon_energy_meV": 18, "huang_rhys_factor": null, "classical_barrier_to_nonradiative_capture_eV": 0.46, "emission_peak_if_radiative_eV": 0.9, "emission_width_at_300_K_eV": 0.36}}, "ground_state": {"method": "r²SCAN", "program": "our DFT code", "energy_above_hull_meV_per_atom": 25, "magnetic_order": "none"}, "notes_on_the_results": {"notes": ["Aligned by the mean electrostatic potential, HSE06's valence-band top lies 0.41 eV below r²SCAN's, and its conduction-band bottom 0.19 eV above r²SCAN's, whose gap is 1.31 eV with the supercell's settings. These values leave out spin–orbit coupling, which narrows the ground state's gap by 0.02 eV. Unless it is said below, a deep level stays put while those edges move, so its depth changes by that edge's shift.", "The level (+1/−1) takes more than one electron at once (negative U), and there the charge 0 lies 0.18 eV higher.", "At a charge of +1, it has 2 Ga at 1.99 Å, where S had 2 Ga at 2.30 Å and 2 Ag at 2.59 Å (of which 2 Ag are now 3.81 to 3.99 Å away), and lies 0.9 Å off the site, and 2 Ag atoms have moved 0.6 to 0.8 Å away from the defect's site. At a charge of −1, it has 1 Ga at 1.84 Å and 1 Ag at 2.62 Å, where S had 2 Ga at 2.30 Å and 2 Ag at 2.59 Å (of which 1 Ag is now 2.95 Å away and 1 Ga is now 2.69 Å away), and lies 1.0 Å off the site, and one Ga atom has moved 0.8 Å off its site.", "These energies put the crystal 25 meV per atom above its competing phases of other formulas, which is within the functional's error, so it is taken as level with them, which narrows the chemical potentials' range or fixes them.", "At a charge of −1 the defect can capture a hole from the valence-band top, which frees 1.34 eV. The atoms then move, by 11.4 amu^½ Å in mass-weighted distance, and give 0.44 eV to phonons, so the emission peaks at 0.90 eV. Of that relaxation, 0.07 eV is the correction for the cell's size, mostly for the ions' polarisation beyond it. The motion and its forces are only those within the cell. By the forces that set off that motion, the phonons' mean energy is 18 meV, and so the Huang–Rhys factor is 25. That makes the band 0.21 eV wide at half its height in the cold, and 0.36 eV at 300 K. The two states' parabolas cross 0.46 eV up, which is the classical barrier to capture without light. Any error in HSE06's gap passes into these energies. This capture is at the level (0/−1), 1.34 eV above the valence-band top and 0.58 eV below the conduction-band bottom. That isn't among the levels above, since the state at a charge of 0 misses being stable by 0.18 eV where it comes nearest. In that state, with one unpaired electron and 55% of the atoms' spin on one Ga, one Ag and one S, it has 1 Ga at 1.84 Å, where S had 2 Ga at 2.30 Å and 2 Ag at 2.59 Å (of which 2 Ag are now 2.81 to 2.93 Å away and 1 Ga is now 2.72 Å away), and lies 0.8 Å off the site, and one Ag atom has moved 1.3 Å off its site. Stiff modes rule the phonons' mean energy, and far softer ones the atoms' motion, so that Huang–Rhys factor can't be trusted. In our tests in GaN, this method's emission peaks were 0.15 to 0.9 eV too low.", "These further numbers aren't settled. At a charge of 0 the search for a trapped electron found one that is bound by 0.21 eV, but only 22% of it lies on its leading atom. The distortion that traps the electron costs 1.06 eV, so that its light would peak at 0.65 eV."], "on_the_method": {"known_error": "Twenty donors' levels were 0.15 eV from measured ones on average, but the seven deeper than 0.1 eV were 0.4 off and the worst 1.4; formation energies were 0.5 eV off for Schottky and Frenkel pairs, nearly all in halides, and a like calculation of neutral oxygen vacancies was 0.8 eV off."}}, "run_times": {"this_property": ["Our DFT code, r²SCAN single point (8 atoms, 60 k-points): 7 s on 4 vCPUs (Intel Xeon).", "Our DFT code, HSE06 single point with band energies (8 atoms, 75 k-points, bands at 3 k-points): 1.9 min on 16 vCPUs (Intel Xeon).", "Our DFT code, r²SCAN single point with band energies (8 atoms, 5×5×5 k-mesh, bands at 4 k-points): 16 s on 4 vCPUs (Intel Xeon).", "Our DFT code, r²SCAN DFPT Γ-point phonons, permittivity and Born charges with their ground state (8 atoms, 120 k-points, 8×8×8 k-mesh for the density and further k-points of its own for the field's response): 99 s on 16 vCPUs (AMD EPYC).", "pydefect, finite-size charge corrections, 17 runs: 2 to 4 s each on 4 vCPUs, summing to 50 s.", "Its runs, timed or not, include those on the perfect crystal, and any on an element, but not those behind its hull of competing phases."]}}